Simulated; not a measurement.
{"formula": "ScAlWO6", "space_group": "P-31c", "property": "Seebeck coefficient against doping and temperature", "of": {"carriers": "holes"}, "method": {"name": "Boltzmann equation at a constant relaxation time, on r²SCAN's bands with spin–orbit coupling", "program": "The DFT code and BoltzTraP2 26.3.1", "known_error": "In our only tests with gaps over 1 eV in r²SCAN, on three oxides and TiCoSb, whose gaps reach 2.2 eV, it fell short of all 14 measured coefficients, typically by a third. Our checks add no k-points between the lines that a note describes, so a value can occasionally be off by several times what they show, above all where many bands cross near an edge, as in a supercell."}, "notes": ["Each mass is that of one parabolic band with as many holes and the same conductivity or Seebeck coefficient.", "The values without an axis are for grains of all orientations side by side.", "While one sign of carrier conducts, the coefficient depends on how the relaxation time changes with energy, and not on its length. The second set of values has scattering in proportion to the density of states, which in doped crystals missed measurements by more, nearly always falling short, and sometimes had the wrong sign.", "Doping only moves the Fermi level in the static crystal's bands, which is crude at 10²¹ per cm³. Phonon drag and polarons are left out, and whether the crystal can be so doped or so heated isn't calculated.", "The remaining notes are on the crystal's structure and ground state.", "In a wide-gap oxide of Ti, V, Nb, Ta, Mo or W, the gap in r²SCAN is typically 0 to 15% below the measured edge of absorption, by our tests."], "caution": "Some of these results are doubtful; see the notes after them.", "values": {"net_doping_per_cm3": [1e+18, 1e+19, 1e+20, 1e+21], "seebeck_coefficient_microvolt_per_K": {"300 K": [740, 542, 345, 157], "600 K": [818, 619, 421, 226], "900 K": [858, 660, 461, 264]}, "seebeck_coefficient_with_scattering_by_density_of_states_microvolt_per_K": {"300 K": [713, 514, 316, 123], "600 K": [778, 580, 382, 186], "900 K": [821, 623, 424, 228]}, "seebeck_coefficient_by_axis_microvolt_per_K": {"a": {"300 K": [774, 576, 379, 190], "600 K": [843, 644, 446, 248], "900 K": [877, 678, 480, 282]}, "c": {"300 K": [730, 531, 334, 145], "600 K": [806, 608, 410, 216], "900 K": [848, 650, 451, 255]}}, "conductivity_over_relaxation_time_1e18_per_ohm_m_s": {"300 K": [0.01, 0.1, 1.0, 9.4], "600 K": [0.0082, 0.082, 0.82, 7.8], "900 K": [0.0067, 0.067, 0.66, 6.4]}, "conductivity_over_relaxation_time_by_axis_1e18_per_ohm_m_s": {"a": {"300 K": [0.0037, 0.037, 0.37, 4.0], "600 K": [0.0039, 0.039, 0.39, 3.9], "900 K": [0.0035, 0.035, 0.35, 3.4]}, "c": {"300 K": [0.023, 0.23, 2.3, 20], "600 K": [0.017, 0.17, 1.7, 16], "900 K": [0.013, 0.13, 1.3, 12]}}, "fermi_level_below_the_valence_band_top_eV": {"300 K": [-0.17, -0.11, -0.05, 0.03], "600 K": [-0.39, -0.27, -0.15, -0.02], "900 K": [-0.63, -0.45, -0.27, -0.08]}, "conductivity_mass_in_electron_masses": {"300 K": [2.8, 2.8, 2.8, 3.0], "600 K": [3.4, 3.4, 3.4, 3.6], "900 K": [4.2, 4.2, 4.2, 4.4]}, "seebeck_mass_in_electron_masses": {"300 K": [6.8, 6.8, 6.7, 6.5], "600 K": [6.2, 6.2, 6.1, 6.0], "900 K": [5.6, 5.6, 5.6, 5.5]}, "highest_power_factor_over_relaxation_time_1e10_W_per_m_K2_s": {"300 K": 23, "600 K": 40, "900 K": 45}, "doping_at_that_power_factor_per_cm3": {"300 K": 1e+21, "600 K": 1e+21, "900 K": 1e+21}, "seebeck_coefficient_at_that_power_factor_microvolt_per_K": {"300 K": 157, "600 K": 226, "900 K": 264}, "gap_of_these_bands_eV": 3.23}, "structure": {"cell": {"a": 4.943, "c": 9.129}, "sites": [["Sc", "2b", 0, 0, 0], ["Al", "2c", "1/3", "2/3", 0.25], ["W", "2d", "2/3", "1/3", 0.25], ["O", "12i", 0.0024, 0.3542, 0.1363]], "relaxed_in": "r²SCAN", "starting_structure": "a calculated one from the Alexandria database"}, "ground_state": {"method": "r²SCAN", "program": "dft", "energy_above_hull_meV_per_atom": 44, "magnetic_order": "none"}, "notes_on_the_results": {"notes": ["The bands have a gap of 3.23 eV, against a gap of 3.32 eV without spin–orbit coupling.", "Within 0.3 eV of their top, the valence bands have maxima at a point near k = (0.21, 0, 0) (one valley), at Γ (one valley, 0.02 eV lower), at Γ (one valley, 0.06 eV lower), at a point near k = (0.33, 0.33, 0.12) (2 valleys, 0.23 eV lower) and further off at other points. Here k is in the reciprocal axes of the conventional cell. Valleys with a barrier of under 15 meV between them count as one. Where two bands cross, the interpolation can make the crossing look like a valley.", "The sums count the calculated bands' states within 1.2 eV of the band edges, with BoltzTraP2's limit on the Fermi function's argument (fd._FD_XMAX) set to 60. For the second set, our script finds the mean squared velocity at each energy in bins of 0.005 meV, on up to eight randomly shifted k-meshes.", "BoltzTraP2 interpolated the bands from 378 k-points that symmetry leaves distinct, and misses further points near the edges by about 1 meV. The crystal's lattice planes lie up to 9.1 Å apart, so each k-point near a band edge was put on a line of 16 across the zone, at right angles to those planes. As a check, the sums were repeated with lines of half as many, and with a Fourier series that is smoother from one line to the next, each time with other random shifts. That changes the given tables of Seebeck coefficients and conductivities by 2% or less, with a coefficient's size taken as at least 86 μV/K and at most 500.", "The highest power factor is sought among the dopings of 10¹⁷ to 10²¹ per cm³ that give the coefficient the carriers' own sign, and leave the Fermi level within 0.5 eV of the gap. At 300, 600 and 900 K it is still rising at one of those limits."]}, "run_times": {"this_property": ["r²SCAN+SOC single point with band energies, 3 runs (18 atoms, 75 k-points): from 8 s (bands at 6 k-points) to 49 s (bands at 128 k-points) on 16 vCPUs (Intel Xeon), summing to 76 s.", "r²SCAN+SOC single point with band energies (18 atoms, 75 k-points, bands at 247 k-points): 86 s on 16 vCPUs (Intel Xeon).", "BoltzTraP2, band interpolation and Boltzmann transport, 3 runs (18 atoms, 17 bands): from 31 s (202 irreducible k-points) to 39 s (378 irreducible k-points) on 4 vCPUs (AMD EPYC), summing to 1.8 min.", "BoltzTraP2, band interpolation and search for valleys (18 atoms, 17 bands, 137 irreducible k-points): 3 s on 4 vCPUs (AMD EPYC).", "Together these used 50 vCPU-minutes."]}}